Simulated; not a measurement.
{"material": "amorphous Ta₄₀Ge₃₂W₂₈ oxide", "family": "optical oxide films and glasses", "design": {"base": "Ge", "second": "W", "second_percent": 28, "third": "Ta", "third_percent": 40, "fourth": null, "fourth_percent": 0}, "nominal_atomic_percent": {"Ge": 9.2, "O": 71.26, "Ta": 11.49, "W": 8.05}, "method": "One cell of this glass, which learned potentials quenched from the melt and DFT then relaxed. One cell's values scatter about the glass's. Springs kept the hot anions from pairing. So fast a quench leaves more disorder than a real glass has, and the composition may really crystallise or unmix. VASP then calculated the cells in r²SCAN+rVV10 at one k-point, without spin. A cell counts as relaxed if no force is over 0.15 eV/Å. A learned potential proposes how the ions follow a strain or a field, and directions in which it slides are pinned. That can leave one cell's modulus a fifth too high. The moduli are Voigt's averages, an upper bound. Neighbours are counted within 1.32 times the cation's usual distance to its three nearest anions, and their means are over the cations. The mean bond length averages each kind of bond's median. The formation energy is from the elements' crystals and molecules, whose runs had their own cutoff and k-meshes, with no correction. The electrons' responses are plain r²SCAN's. The spectrum is of independent electrons on a finer mesh, with the empty bands raised by HSE06's shift. Tauc's line is fitted where α is 30,000 to 200,000 per cm, and no gap is given where it ends well below the cells' lowest transitions. The index is at 633 nm, from ε∞ in a finite field, with that spectrum's dispersion.", "check_against_measurements": {"summary": "Against measurements on dense films and bulk glasses of oxides and oxynitrides, this method's mean error, and its root-mean-square error in a change, were: density 1% low and 5% (45 cases); Young's modulus 18% low and 21% (29 cases); index 1% high and 3% (34 cases); dielectric constant κ 3% low and 37% (76 cases); Tauc gap 13% low and 23% (31 cases, and 1 with no value). Over amorphous materials of all sorts, they were 1% high and 2% for 50 bond lengths, and 1% high and 13% for 53 coordination numbers. No formation energy or thermal conductivity was compared.", "properties": {"density": {"bar": "met", "least_change_taken_as_resolved": "12%"}, "Young's modulus": {"bar": "missed, with an error in a change of 21% (23% among films), against a bar of 11% and 64% for predicting no change", "least_change_taken_as_resolved": "26%"}, "refractive index": {"bar": "missed, with an error in a change of 4.1% among films, against a bar of 3.5% and 19% for predicting no change", "least_change_taken_as_resolved": "7%"}, "dielectric constant κ": {"bar": "missed, with an error in a change of 37% (45% among films), against a bar of 15% and 90% for predicting no change", "least_change_taken_as_resolved": "57%"}, "Tauc gap": {"bar": "missed, with an error in a change of 23%, against a bar of 9% and 39% for predicting no change", "least_change_taken_as_resolved": "26%"}, "mean bond length": {"bar": "missed, with an error in a change of 2.7% among films, against a bar of 2% and 22% for predicting no change", "least_change_taken_as_resolved": "4%"}, "mean coordination number": {"bar": "missed, with an error in a change of 13% (15% among films), against a bar of 10% and 69% for predicting no change", "least_change_taken_as_resolved": "17%"}}}, "atoms_in_the_cell": {"Ge": 9, "O": 72, "Ta": 12, "W": 8}, "density_g_per_cm3": 5.801, "youngs_modulus_gpa": 54.786, "mean_coordination": 5.034, "mean_bond_length_angstrom": 1.879, "formation_energy_ev_per_atom": -2.401, "bulk_modulus_gpa": 43.705, "shear_modulus_gpa": 21.217, "failures": [], "structure_from_the_learned_potential": {"cubic_cell_side_angstrom": 11.704, "positions_angstrom": {"Ge": [[11.48, 9.568, 10.809], [8.093, 8.98, 4.667], [3.417, 1.65, 6.386], [1.067, 6.289, 8.925], [4.44, 5.133, 8.195], [9.726, 4.641, 2.111], [2.673, 4.112, 10.306], [6.537, 8.977, 7.293], [4.963, 11.426, 8.562]], "O": [[10.606, 6.893, 6.582], [2.104, 2.836, 6.42], [0.985, 1.126, 1.579], [0.804, 5.603, 5.028], [5.774, 0.589, 9.861], [11.13, 6.633, 9.212], [6.479, 0.17, 5.272], [3.816, 8.358, 11.164], [4.788, 2.586, 5.785], [10.027, 11.606, 9.313], [3.495, 3.772, 8.81], [8.659, 1.216, 4.167], [7.746, 11.058, 11.623], [3.31, 1.629, 2.771], [11.537, 10.206, 5.82], [5.22, 10.555, 0.335], [8.472, 3.529, 2.479], [5.986, 4.469, 7.772], [7.736, 9.559, 3.056], [6.629, 0.068, 2.016], [8.594, 3.53, 8.548], [3.974, 0.974, 7.881], [6.005, 5.013, 4.929], [8.726, 10.362, 5.564], [5.138, 8.127, 7.871], [4.814, 4.154, 2.454], [2.085, 7.742, 8.677], [7.7, 8.419, 0.46], [5.387, 8.665, 1.898], [9.276, 7.766, 4.451], [3.945, 10.117, 9.13], [6.254, 10.692, 7.622], [10.968, 1.712, 11.329], [10.202, 5.367, 3.614], [9.156, 5.712, 0.872], [4.387, 6.32, 9.455], [1.973, 3.55, 1.531], [1.198, 5.148, 7.646], [1.694, 5.544, 10.382], [2.921, 0.382, 5.31], [6.662, 8.566, 5.58], [9.184, 1.027, 1.462], [2.465, 9.275, 5.776], [9.996, 0.39, 6.976], [1.572, 2.807, 10.795], [0.533, 10.29, 9.441], [0.936, 8.627, 0.006], [10.51, 7.945, 1.187], [3.952, 4.152, 11.491], [8.232, 3.808, 5.785], [0.767, 6.066, 1.44], [7.894, 1.507, 7.188], [1.3, 11.049, 3.647], [8.578, 1.591, 10.189], [10.858, 2.428, 8.444], [8.4, 6.13, 7.352], [8.653, 6.651, 9.935], [11.05, 3.648, 1.475], [10.49, 9.111, 7.838], [4.274, 1.492, 0.41], [0.18, 7.879, 3.533], [2.427, 8.279, 2.008], [6.845, 2.192, 0.693], [1.32, 11.468, 7.289], [8.006, 8.567, 8.099], [6.235, 2.433, 3.576], [10.72, 10.734, 0.167], [10.045, 8.612, 10.362], [3.891, 10.599, 2.884], [3.636, 5.639, 6.73], [3.297, 4.306, 4.487], [2.521, 10.877, 0.862]], "Ta": [[7.665, 1.835, 2.44], [5.912, 0.675, 0.024], [3.758, 9.27, 1.117], [9.42, 0.338, 11.445], [11.239, 10.792, 7.818], [10.888, 6.721, 4.742], [2.117, 4.704, 6.02], [6.834, 9.849, 1.452], [3.748, 3.125, 1.354], [3.808, 8.198, 9.256], [9.609, 7.469, 8.305], [9.109, 7.355, 11.59]], "W": [[0.588, 7.723, 1.699], [9.381, 1.581, 8.488], [5.072, 3.729, 4.332], [1.567, 10.705, 5.584], [7.776, 4.469, 7.296], [8.109, 0.409, 5.669], [2.567, 0.0, 2.503], [0.503, 2.525, 0.613]]}}, "structure_relaxed_by_dft": {"cubic_cell_side_angstrom": 11.596, "positions_angstrom": {"Ge": [[11.426, 9.497, 10.671], [7.96, 8.884, 4.635], [3.206, 1.517, 6.186], [0.962, 6.136, 8.9], [4.456, 5.014, 8.154], [9.669, 4.624, 2.098], [2.699, 4.012, 10.243], [6.384, 8.838, 7.203], [4.81, 11.278, 8.445]], "O": [[10.563, 6.813, 6.587], [1.981, 2.77, 6.246], [1.021, 1.168, 1.793], [0.881, 5.651, 4.971], [5.614, 0.639, 9.686], [10.908, 6.459, 9.198], [6.308, 0.111, 5.138], [3.804, 8.254, 11.136], [4.671, 2.373, 5.681], [9.899, 11.585, 9.192], [3.463, 3.648, 8.723], [8.581, 1.124, 4.119], [7.7, 11.046, 11.458], [3.419, 1.725, 2.834], [11.268, 9.932, 5.717], [5.201, 10.502, 0.308], [8.399, 3.551, 2.518], [5.993, 4.346, 7.812], [7.741, 9.528, 3.026], [6.592, 0.127, 1.977], [8.507, 3.592, 8.264], [3.707, 0.761, 7.654], [6.166, 4.711, 5.262], [8.54, 10.226, 5.633], [5.014, 7.97, 7.819], [4.921, 4.209, 2.534], [1.95, 7.615, 8.694], [7.646, 8.375, 0.418], [5.389, 8.637, 1.919], [9.154, 7.67, 4.469], [3.84, 9.974, 9.09], [6.122, 10.568, 7.511], [10.972, 1.706, 11.247], [10.185, 5.367, 3.571], [9.102, 5.652, 0.831], [4.268, 6.183, 9.438], [2.035, 3.584, 1.564], [1.145, 5.024, 7.595], [1.584, 5.348, 10.344], [2.662, 0.366, 4.959], [6.5, 8.422, 5.484], [9.18, 1.046, 1.46], [2.364, 9.093, 5.726], [9.811, 0.463, 6.87], [1.72, 2.636, 10.798], [0.542, 10.26, 9.285], [1.013, 8.612, 0.003], [10.443, 7.906, 1.161], [3.994, 4.179, 11.415], [8.558, 3.791, 5.559], [0.828, 6.067, 1.488], [7.686, 1.586, 7.05], [1.215, 10.711, 3.498], [8.532, 1.721, 10.061], [10.787, 2.481, 8.309], [8.231, 6.112, 7.12], [8.48, 6.588, 9.799], [11.003, 3.638, 1.502], [10.309, 9.048, 7.805], [4.294, 1.551, 0.432], [0.176, 7.918, 3.557], [2.428, 8.289, 2.066], [6.841, 2.24, 0.664], [1.16, 11.422, 7.002], [7.862, 8.477, 8.018], [6.224, 2.366, 3.594], [10.637, 10.661, 0.117], [9.986, 8.536, 10.251], [3.973, 10.538, 2.994], [3.613, 5.583, 6.721], [3.373, 4.281, 4.494], [2.602, 10.908, 1.012]], "Ta": [[7.678, 1.812, 2.395], [5.908, 0.729, 11.551], [3.76, 9.256, 1.144], [9.403, 0.422, 11.275], [11.044, 10.727, 7.729], [10.818, 6.707, 4.724], [2.106, 4.667, 5.982], [6.82, 9.806, 1.417], [3.835, 3.178, 1.41], [3.703, 8.048, 9.234], [9.458, 7.369, 8.194], [9.034, 7.287, 11.43]], "W": [[0.607, 7.73, 1.724], [9.259, 1.725, 8.326], [5.11, 3.623, 4.377], [1.362, 10.438, 5.397], [7.685, 4.434, 6.903], [7.919, 0.388, 5.619], [2.642, 0.063, 2.704], [0.601, 2.503, 0.711]]}}, "run_times": ["melt and quench on the learned potential PET-MAD-S 1.6 (with VASP's single points, to correct its pressure), 6 runs (97 to 101 atoms): 8,297 to 16,114 s each on 4 vCPUs (AMD EPYC).", "r²SCAN+rVV10 relaxation in VASP, 6 runs (97 to 101 atoms): 1,076 to 2,861 s each on 16 vCPUs (AMD EPYC, Intel Xeon).", "r²SCAN response to a field in VASP, 4 runs (97 to 101 atoms): 2,425 to 4,996 s each on 16 vCPUs (AMD EPYC, Intel Xeon).", "r²SCAN+rVV10 force constants in VASP, 4 runs (97 to 101 atoms): 1,440 to 3,104 s each on 16 vCPUs (AMD EPYC, Intel Xeon).", "r²SCAN+rVV10 elastic constants in VASP, 5 runs (101 atoms): 1,827 to 4,328 s each on 16 vCPUs (AMD EPYC, Intel Xeon).", "HSE06 levels in VASP, 4 runs (97 to 101 atoms): 291 to 429 s each on 16 vCPUs (AMD EPYC, Intel Xeon).", "r²SCAN optical spectrum in VASP, 4 runs (97 to 101 atoms): 677 to 1,392 s each on 16 vCPUs (AMD EPYC, Intel Xeon).", "r²SCAN response to a field in VASP (again, by damped steps, as the Born charges had missed their sum rule), 2 runs (97 to 101 atoms): 3,549 to 6,529 s each on 16 vCPUs (AMD EPYC).", "r²SCAN+rVV10 elastic constants in VASP, with no result: 1,740 s on 16 vCPUs (Intel Xeon)."]}